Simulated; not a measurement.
{"formula": "Sr3Al2As4", "space_group": "C2/c", "property": "point defect", "of": {"defect": "C on As's site", "site": ["As", "8f", 0.159, 0.0822, 0.5741]}, "method": {"name": "HSE06 supercell at one k-point, with the atoms held where r²SCAN+rVV10 left them after a search in PBEsol, and corrected for its size", "program": "VASP 6.6.1, with our DFT code for the band gap and the permittivities, and pydefect 0.10.1 for the correction", "known_error": "Only two deep acceptors' levels were checked, which were 0.06 and 0.13 eV deeper than measured; it binds localised holes less deeply than our study in r²SCAN, by up to 2 eV in the widest gaps."}, "notes": ["Charges from +3 to −1 were calculated, in a supercell of 54 atoms whose images lie 10.4 Å apart. There, at one mean-value k-point, away from Γ, VASP relaxed 17 defect structures with PBEsol, and then, with r²SCAN+rVV10, the best at each charge that the defect held. A relaxation stops, often at its first step in the second functional, once it is predicted to gain under 4 meV more in the first or 8 meV in the second, and that gain is counted. One that runs out of steps may have up to 50 meV left. The size correction (after Kumagai and Oba) uses a static permittivity of 13.6 to 17.4 by axis. Of two sites it is on the one that is lowest at a charge of −1, by 0.73 eV in PBEsol. Its other charges were started only there, and on another site its levels may differ.", "Only the nearest neighbours are listed, so longer bonds may be left out.", "The remaining notes are on the crystal's structure and ground state.", "The gap in r²SCAN+rVV10 is typically 20 to 30% too narrow, by our tests."], "structure": {"cell": {"a": 13.5, "b": 10.442, "c": 6.806, "beta": 90.48}, "sites": [["Sr", "4e", 0, 0.0982, 0.25], ["Sr", "8f", 0.1221, 0.3704, 0.5381], ["Al", "8f", 0.205, 0.1234, 0.9189], ["As", "8f", 0.116, 0.3245, 0.0245], ["As", "8f", 0.159, 0.0822, 0.5741]], "relaxed_in": "r²SCAN+rVV10", "starting_structure": "a calculated one from the Materials Project"}, "values": {"host_band_gap_eV": 1.78, "stable_charges": [0, -1], "further_charges_may_be_stable": true, "transition_levels": [{"charges": "0/-1", "above_valence_band_eV": 0.18, "below_conduction_band_eV": 1.6}]}, "ground_state": {"method": "r²SCAN+rVV10", "program": "our DFT code", "energy_above_hull_meV_per_atom": 0, "magnetic_order": "none"}, "notes_on_the_results": {"notes": ["VASP then ran HSE06 on two of the defect's structures and on the perfect cell, with the atoms held. Those are the states that were stable in r²SCAN or might become so, and the hybrid hasn't tested any other charge. The valence-band top is the perfect cell's highest level, moved by r²SCAN's step from its k-point to the true top, and the gap of 1.8 eV is HSE06's by our DFT code.", "As the Fermi level rises through the gap, the defect's charge goes from 0 to −1. (0/−1) lies 0.18 eV above the valence-band top and 1.60 eV below the conduction-band bottom. No positive state was found to be stable in the gap (but no starting structure put a second hole into the first one's distortion).", "Counting from the valence-band top, the study from r²SCAN+rVV10's energies, in the same gap, has (0/−1) at 0.19 eV. That study's energy at a charge of 0 isn't plain r²SCAN's, whose self-interaction tends to spread a carrier. The trapped hole's energy is taken from its orbital, as calculated in the same structure without that carrier.", "At a charge of −1, it has 2 Al at 1.99 Å and 4 Sr at 2.89 to 2.91 Å, where As had 2 Al at 2.47 Å and 4 Sr at 3.06 to 3.10 Å. At a charge of 0, with one unpaired electron and 64% of the atoms' spin on one C, it has 2 Al at 2.01 Å and 4 Sr at 2.84 to 3.15 Å, where As had 2 Al at 2.47 Å and 4 Sr at 3.06 to 3.10 Å, and lies 0.3 Å off the site."]}, "run_times": {"this_property": ["Our DFT code, r²SCAN single point (18 atoms, 24 k-points): 7 s on 4 vCPUs (AMD EPYC).", "Our DFT code, r²SCAN single point (18 atoms, 90 k-points): 14 s on 16 vCPUs (AMD EPYC).", "Our DFT code, r²SCAN single point with band energies (18 atoms, 24 k-points, bands at 64 k-points): 16 s on 16 vCPUs (AMD EPYC).", "Our DFT code, r²SCAN single point with band energies, 2 runs (18 atoms): 12 s (24 k-points, bands at 5 k-points) and 27 s (50 k-points, bands at 4 k-points) on 4 vCPUs (AMD EPYC).", "Our DFT code, HSE06 single point with band energies (18 atoms, 36 k-points, bands at 1 k-point): 2.2 min on 32 vCPUs (AMD EPYC).", "Our DFT code, r²SCAN DFPT Γ-point phonons, permittivity and Born charges with their ground state (18 atoms, 30 k-points, further k-points of its own for the field's response): 7.4 min on 16 vCPUs (Intel Xeon).", "pydefect, finite-size charge corrections, 25 runs: 1 to 3 s each on 4 vCPUs, summing to 57 s.", "Its runs, timed or not, include those on the perfect crystal, and the semilocal search for the defect's structures."]}}